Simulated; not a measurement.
{"formula": "Cu4Ge", "space_group": "I4/m", "property": "relaxed structure and formation energy", "method": {"name": "r²SCAN", "program": "dft", "known_error": "On alloys and other crystals with few anions or none in our tests, it missed measured formation enthalpies by 0.05 eV per atom and volumes by 1.5% on average."}, "notes": ["A learned potential took the relaxation's first steps, and DFT finished it. No distortion of lower symmetry was looked for, except any that an order of spins or orbitals brings, so the crystal may be unstable against one.", "The hull is built from a list of measured and predicted phases of these elements, in the same method. Most of those were relaxed by a learned potential and then loosely by DFT, which in a few left the potential's cell as it was.", "In our tests the cohesive energies of 22 transition metals missed by 0.4 eV per atom on average, and a compound carries its elements' errors in proportion.", "The states at the Fermi level are averaged over about 0.1 eV.", "The formation energy is relative to fcc Cu and diamond Ge."], "caution": "Some of these results are doubtful; see the notes after them.", "structure": {"cell": {"a": 5.729, "c": 3.706}, "sites": [["Cu", "8h", 0.1952, 0.395, 0], ["Ge", "2a", 0, 0, 0]], "relaxed_in": "r²SCAN", "before_relaxation": {"source": "a calculated one from the Alexandria database", "space_group": "C2/m", "cell": {"a": 7.084, "b": 4.235, "c": 4.73, "beta": 116.4}, "sites": [["Cu", "4i", 0.196, 0, 0.5874], ["Cu", "4i", 0.4018, 0, 0.2007], ["Ge", "2a", 0, 0, 0]]}}, "values": {"formation_energy_eV_per_atom": 0.02, "energy_above_hull_meV_per_atom": 20, "cohesive_energy_eV_per_atom": 3.87, "band_gap_eV": 0.0, "states_at_fermi_level_per_eV_per_atom": 0.25, "unenhanced_sommerfeld_coefficient_mJ_per_K2_per_mol_of_atoms": 0.59, "density_g_per_cm3": 8.92, "volume_Å3_per_atom": 12.16, "magnetic_order": "none", "dimensions_of_bonding": 3, "is_polar": false, "nearest_neighbours_Å": {"Cu–Ge": 2.52}, "neighbours": {"Cu": "3 Ge (1 at 2.52 and 2 at 2.62 Å) and 9 Cu at 2.54 to 2.61 Å [cuboctahedron]", "Ge": "12 Cu (4 at 2.52 and 8 at 2.62 Å) [cuboctahedron]"}, "shortest_distances_of_other_pairs_Å": {"Ge–Ge": 3.71}, "lowest_mixture_of_other_formulas": [{"formula": "Cu", "share_of_atoms": 0.8}, {"formula": "Ge", "share_of_atoms": 0.2}], "energy_above_that_mixture_meV_per_atom": 20}, "notes_on_the_results": {"notes": ["The crystal's relaxation moved far from the starting structure.", "The crystal's relaxation began in space group C2/m with 5 atoms in the primitive cell, and ended within 0.03 Å of the higher symmetry of space group I4/m.", "Another structure of this formula, one from Alexandria in space group C2/m, lies 21 meV per atom above the crystal.", "No lower state came from starting with parallel spins."]}, "run_times": {"relaxation_and_ground_state": ["The learned potential PET-MAD, first guess at the structure, which DFT may not use (5 atoms): 11 s on 4 vCPUs (AMD EPYC).", "r²SCAN single point, 5 runs (5 atoms): from 7 s (500 k-points, light settings) to 15 s (144 k-points, spin-polarised) on 4 vCPUs, summing to 55 s.", "r²SCAN relaxation, 2 runs (5 atoms): 23 s (640 k-points, 9 steps) and 55 s (576 k-points, 21 steps) on 16 vCPUs (AMD EPYC).", "r²SCAN single point with band energies (5 atoms, 768 k-points, bands at 537 k-points): 18 s on 4 vCPUs (AMD EPYC).", "Together these used 26 vCPU-minutes."]}}